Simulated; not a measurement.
{"formula": "SrPtBi", "space_group": "I4_1md", "property": "relaxed structure and formation energy", "method": {"name": "r²SCAN+rVV10", "program": "dft"}, "notes": ["A learned potential took the relaxation's first steps, and DFT finished it. No distortion of lower symmetry was looked for, except any that an order of spins or orbitals brings, so the crystal may be unstable against one.", "The values with spin–orbit coupling rest on a further run, with no atom moved. All the others leave it out. In our tests on four compounds of Pb, formation energies lay 0.12 eV per atom below measured enthalpies on average without the coupling, and 0.03 below with it.", "The hull is built from a list of measured and predicted phases of these elements, in the same method. Most of those were relaxed by a learned potential and then loosely by DFT, which in a few left the potential's cell as it was.", "In our tests the cohesive energies of 22 transition metals missed by 0.4 eV per atom on average, and a compound carries its elements' errors in proportion.", "Without spin–orbit coupling, which lowers free atoms of Tl, Pb, Bi and Po, the cohesive energy is too high.", "The states at the Fermi level are averaged over about 0.1 eV.", "The formation energy is relative to fcc Sr (ferromagnetic in r²SCAN+rVV10, unlike the real metal; the moments lower that metal by about 8 meV per Sr atom), fcc Pt and rhombohedral Bi."], "structure": {"cell": {"a": 4.525, "c": 16.476}, "sites": [["Sr", "4a", 0, 0, 0], ["Pt", "4a", 0, 0, 0.4234], ["Bi", "4a", 0, 0, 0.5858]], "relaxed_in": "r²SCAN+rVV10", "before_relaxation": {"source": "a calculated one from the Alexandria database", "space_group": "I4_1md", "cell": {"a": 4.602, "c": 16.59}, "sites": [["Sr", "4a", 0, 0, 0], ["Pt", "4a", 0, 0, 0.4228], ["Bi", "4a", 0, 0, 0.586]]}}, "values": {"formation_energy_eV_per_atom": -0.822, "energy_above_hull_meV_per_atom": 46, "cohesive_energy_eV_per_atom": 4.36, "band_gap_eV": 0.0, "states_at_fermi_level_per_eV_per_atom": 0.35, "unenhanced_sommerfeld_coefficient_mJ_per_K2_per_mol_of_atoms": 0.82, "density_g_per_cm3": 9.68, "volume_Å3_per_atom": 28.11, "magnetic_order": "none", "formation_energy_with_spin_orbit_eV_per_atom": -0.764, "band_gap_with_spin_orbit_eV": 0.0, "states_at_fermi_level_with_spin_orbit_per_eV_per_atom": 0.36, "dimensions_of_bonding": 3, "is_polar": true, "nearest_neighbours_Å": {"Pt–Bi": 2.68, "Sr–Pt": 3.44}, "neighbours": {"Sr": "6 Pt (4 at 3.44 and 2 at 3.64 Å) and 6 Bi (4 at 3.50 and 2 at 3.53 Å)", "Pt": "3 Bi at 2.68 Å and 6 Sr (4 at 3.44 and 2 at 3.64 Å)", "Bi": "3 Pt at 2.68 Å and 6 Sr (4 at 3.50 and 2 at 3.53 Å)"}, "lowest_mixture_of_other_formulas": [{"formula": "Sr3Pt2Bi3", "space_group": "Cmcm", "share_of_atoms": 0.727, "formation_energy_eV_per_atom": -0.887, "structure_is_from": "Alexandria"}, {"formula": "SrPt2", "space_group": "Fd-3m", "share_of_atoms": 0.182, "formation_energy_eV_per_atom": -0.928, "structure_is_from": "the Materials Project"}, {"formula": "PtBi2", "space_group": "Pbca", "share_of_atoms": 0.091, "formation_energy_eV_per_atom": -0.274, "structure_is_from": "the Materials Project"}], "energy_above_that_mixture_meV_per_atom": 16}, "notes_on_the_results": {"notes": ["The crystal lies 46 meV per atom above another structure of this formula, one from Alexandria in space group Pnma. That structure has a formation energy of −0.868 eV per atom and 25.6 Å³ per atom, and is listed with 12 atoms in its primitive cell. On its own mesh of k-points, that structure's gap is zero in r²SCAN+rVV10.", "No lower state came from starting with parallel spins."], "on_the_method": {"known_error": "On compounds with a large volume per atom in our tests, it missed measured formation enthalpies by 0.06 eV per atom and volumes by 1.7% on average. Its competing phases and elements may have used any of our builds. Put on one zero, their energies agreed within 0.13 meV per atom in nine of ten, but about one magnetic run in fifty ended in another state."}}, "run_times": {"relaxation_and_ground_state": ["The learned potential PET-MAD, first guess at the structure, which DFT may not use (6 atoms): 16 s on 4 vCPUs (Intel Xeon).", "r²SCAN+rVV10 single point, 5 runs (6 atoms): from 10 s (75 k-points, spin-polarised) to 25 s (243 k-points, spin-polarised, light settings) on 4 vCPUs (Intel Xeon), summing to 74 s.", "r²SCAN+rVV10 relaxation (6 atoms, 243 k-points, 5 steps): 20 s on 4 vCPUs (Intel Xeon).", "r²SCAN+rVV10 single point with band energies (6 atoms, 288 k-points, bands at 157 k-points): 9 s on 16 vCPUs (Intel Xeon).", "r²SCAN+rVV10 single point with density of states (6 atoms, 147 k-points, 1,176-point k-mesh for the density of states): 22 s on 4 vCPUs (Intel Xeon).", "r²SCAN+rVV10+SOC single point with density of states (6 atoms, 147 k-points, 1,176-point k-mesh for the density of states): 36 s on 16 vCPUs (Intel Xeon).", "Together these used 21 vCPU-minutes."]}}